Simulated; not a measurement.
{"material": "amorphous Si₅₄Al₄₆ oxynitride with 11% N", "family": "silicate glasses and oxynitrides", "design": {"base": "Si", "second": "Al", "second_percent": 46, "third": null, "third_percent": 0, "fourth": null, "fourth_percent": 0, "nitrogen": 11}, "nominal_atomic_percent": {"Al": 17.18, "N": 6.89, "O": 55.76, "Si": 20.17}, "method": "One cell of this glass, which learned potentials quenched from the melt and DFT then relaxed. One cell's values scatter about the glass's. Springs kept the hot anions from pairing. So fast a quench leaves more disorder than a real glass has, and the composition may really crystallise or unmix. VASP then calculated the cells in r²SCAN+rVV10 at one k-point, without spin. A cell counts as relaxed if no force is over 0.15 eV/Å. A learned potential proposes how the ions follow a strain or a field, and directions in which it slides are pinned. That can leave one cell's modulus a fifth too high. The moduli are Voigt's averages, an upper bound. Neighbours are counted within 1.32 times the cation's usual distance to its three nearest anions, and their means are over the cations. The mean bond length averages each kind of bond's median. The formation energy is from the elements' crystals and molecules, whose runs had their own cutoff and k-meshes, with no correction. The electrons' responses are plain r²SCAN's. The spectrum is of independent electrons on a finer mesh, with the empty bands raised by HSE06's shift. Tauc's line is fitted where α is 30,000 to 200,000 per cm, and no gap is given where it ends well below the cells' lowest transitions. The index is at 633 nm, from ε∞ in a finite field, with that spectrum's dispersion.", "check_against_measurements": {"summary": "Against measurements on dense films and bulk glasses of oxides and oxynitrides, this method's mean error, and its root-mean-square error in a change, were: density 1% low and 5% (45 cases); Young's modulus 18% low and 21% (29 cases); index 1% high and 3% (34 cases); dielectric constant κ 3% low and 37% (76 cases); Tauc gap 13% low and 23% (31 cases, and 1 with no value). Over amorphous materials of all sorts, they were 1% high and 2% for 50 bond lengths, and 1% high and 13% for 53 coordination numbers. No formation energy or thermal conductivity was compared.", "properties": {"density": {"bar": "met", "least_change_taken_as_resolved": "12%"}, "Young's modulus": {"bar": "missed, with an error in a change of 21% (23% among films), against a bar of 11% and 64% for predicting no change", "least_change_taken_as_resolved": "26%"}, "refractive index": {"bar": "missed, with an error in a change of 4.1% among films, against a bar of 3.5% and 19% for predicting no change", "least_change_taken_as_resolved": "7%"}, "dielectric constant κ": {"bar": "missed, with an error in a change of 37% (45% among films), against a bar of 15% and 90% for predicting no change", "least_change_taken_as_resolved": "45%"}, "Tauc gap": {"bar": "missed, with an error in a change of 23%, against a bar of 9% and 39% for predicting no change", "least_change_taken_as_resolved": "26%"}, "mean bond length": {"bar": "missed, with an error in a change of 2.7% among films, against a bar of 2% and 22% for predicting no change", "least_change_taken_as_resolved": "4%"}, "mean coordination number": {"bar": "missed, with an error in a change of 13% (15% among films), against a bar of 10% and 69% for predicting no change", "least_change_taken_as_resolved": "17%"}}}, "atoms_in_the_cell": {"Al": 18, "N": 6, "O": 58, "Si": 20}, "density_g_per_cm3": 2.685, "youngs_modulus_gpa": 109.736, "mean_coordination": 4.079, "mean_bond_length_angstrom": 1.708, "formation_energy_ev_per_atom": -2.856, "bulk_modulus_gpa": 77.084, "shear_modulus_gpa": 43.452, "failures": [], "structure_from_the_learned_potential": {"cubic_cell_side_angstrom": 10.867, "positions_angstrom": {"Al": [[4.084, 4.02, 1.744], [3.256, 5.131, 8.249], [9.919, 8.933, 10.625], [1.173, 0.812, 10.533], [0.707, 8.176, 3.828], [3.629, 10.419, 10.357], [10.566, 10.626, 1.828], [9.223, 3.272, 6.564], [8.457, 4.812, 9.37], [9.762, 5.06, 4.082], [6.989, 10.142, 10.124], [1.355, 3.896, 10.623], [6.529, 2.956, 5.287], [5.165, 9.453, 7.954], [5.56, 7.827, 4.438], [5.79, 6.166, 8.231], [9.056, 2.389, 3.25], [7.826, 7.898, 8.233]], "N": [[0.796, 5.129, 1.093], [9.544, 6.162, 2.593], [9.511, 8.559, 4.084], [5.145, 8.648, 2.854], [9.526, 0.603, 3.061], [1.442, 7.065, 2.55]], "O": [[8.346, 8.884, 9.639], [6.779, 9.787, 0.913], [7.984, 10.61, 5.166], [1.272, 2.214, 5.135], [10.115, 1.826, 6.86], [3.216, 9.81, 1.051], [5.998, 7.895, 7.966], [8.772, 8.229, 6.853], [3.56, 9.673, 7.446], [9.614, 3.629, 2.108], [2.558, 6.535, 7.428], [4.41, 6.653, 4.93], [5.867, 1.378, 5.602], [2.826, 6.821, 0.215], [5.182, 10.021, 9.633], [2.017, 10.245, 9.499], [1.382, 0.728, 1.527], [3.366, 10.738, 3.465], [1.027, 9.662, 2.856], [1.568, 0.552, 7.155], [10.719, 10.675, 5.322], [7.41, 7.566, 2.101], [1.182, 7.548, 5.347], [9.338, 6.097, 5.377], [5.342, 2.374, 10.255], [7.521, 6.131, 8.644], [7.486, 0.847, 9.727], [4.969, 5.368, 1.163], [0.616, 4.239, 6.566], [4.88, 2.633, 2.281], [7.536, 3.499, 9.804], [4.512, 5.899, 9.45], [3.487, 3.393, 8.57], [7.143, 7.466, 4.952], [2.964, 4.385, 5.568], [5.446, 4.192, 4.761], [1.39, 4.84, 9.081], [5.94, 0.407, 2.951], [9.654, 4.32, 8.143], [2.924, 4.589, 2.86], [5.406, 9.75, 5.053], [3.117, 1.251, 10.302], [0.015, 6.58, 7.636], [0.624, 2.413, 10.276], [7.539, 3.431, 6.578], [1.068, 8.855, 7.57], [4.813, 5.241, 7.113], [10.573, 10.572, 10.866], [0.758, 4.729, 4.044], [7.21, 2.01, 1.158], [7.279, 2.548, 3.612], [9.474, 3.427, 4.709], [6.524, 10.315, 7.338], [0.337, 7.72, 10.723], [3.102, 3.654, 0.231], [5.415, 7.703, 0.266], [9.583, 8.897, 1.528], [9.285, 5.378, 10.772]], "Si": [[0.453, 1.112, 6.117], [4.414, 6.448, 0.149], [4.905, 10.186, 3.487], [1.505, 3.804, 5.293], [1.57, 5.38, 2.72], [0.239, 5.03, 7.932], [9.865, 5.044, 1.345], [6.519, 10.823, 5.829], [1.315, 6.91, 0.822], [2.346, 10.464, 2.233], [6.268, 1.908, 2.463], [8.949, 7.764, 2.543], [2.067, 10.06, 7.863], [6.95, 2.179, 10.411], [1.275, 7.385, 6.943], [4.428, 5.153, 5.488], [6.162, 8.453, 1.529], [8.679, 7.561, 5.405], [3.82, 2.667, 9.942], [9.388, 10.406, 4.39]]}}, "structure_relaxed_by_dft": {"cubic_cell_side_angstrom": 10.84, "positions_angstrom": {"Al": [[4.078, 4.003, 1.737], [3.256, 5.126, 8.226], [9.899, 8.92, 10.59], [1.164, 0.814, 10.501], [0.699, 8.146, 3.808], [3.618, 10.388, 10.33], [10.538, 10.605, 1.815], [9.197, 3.262, 6.556], [8.442, 4.799, 9.339], [9.724, 5.027, 4.059], [6.973, 10.125, 10.087], [1.353, 3.886, 10.602], [6.506, 2.956, 5.286], [5.146, 9.421, 7.925], [5.535, 7.82, 4.436], [5.793, 6.143, 8.202], [9.034, 2.375, 3.253], [7.816, 7.885, 8.204]], "N": [[0.799, 5.117, 1.094], [9.527, 6.159, 2.585], [9.483, 8.537, 4.069], [5.13, 8.63, 2.847], [9.496, 0.599, 3.052], [1.464, 7.052, 2.54]], "O": [[8.329, 8.871, 9.613], [6.759, 9.782, 0.905], [7.97, 10.602, 5.166], [1.27, 2.195, 5.119], [10.081, 1.813, 6.851], [3.223, 9.805, 1.064], [5.989, 7.872, 7.943], [8.765, 8.22, 6.828], [3.54, 9.626, 7.416], [9.59, 3.637, 2.137], [2.542, 6.525, 7.416], [4.376, 6.645, 4.904], [5.842, 1.383, 5.61], [2.827, 6.804, 0.192], [5.167, 10.0, 9.6], [2.008, 10.19, 9.489], [1.377, 0.74, 1.525], [3.354, 10.729, 3.48], [1.017, 9.637, 2.847], [1.564, 0.557, 7.16], [10.699, 10.637, 5.313], [7.393, 7.547, 2.072], [1.159, 7.525, 5.333], [9.308, 6.066, 5.359], [5.323, 2.32, 10.242], [7.524, 6.122, 8.611], [7.498, 0.854, 9.703], [4.965, 5.353, 1.168], [0.617, 4.225, 6.549], [4.865, 2.613, 2.276], [7.474, 3.525, 9.788], [4.519, 5.87, 9.421], [3.499, 3.388, 8.53], [7.117, 7.449, 4.942], [2.959, 4.368, 5.555], [5.441, 4.192, 4.729], [1.399, 4.825, 9.065], [5.936, 0.4, 2.949], [9.635, 4.285, 8.129], [2.913, 4.554, 2.855], [5.399, 9.725, 5.052], [3.087, 1.243, 10.254], [10.836, 6.555, 7.631], [0.6, 2.414, 10.256], [7.512, 3.436, 6.579], [1.032, 8.836, 7.555], [4.805, 5.24, 7.082], [10.55, 10.555, 10.829], [0.751, 4.715, 4.034], [7.206, 2.018, 1.161], [7.261, 2.535, 3.623], [9.452, 3.399, 4.713], [6.516, 10.29, 7.336], [0.339, 7.706, 10.692], [3.099, 3.639, 0.226], [5.404, 7.694, 0.25], [9.56, 8.89, 1.516], [9.28, 5.356, 10.734]], "Si": [[0.453, 1.102, 6.11], [4.414, 6.429, 0.142], [4.89, 10.163, 3.485], [1.501, 3.788, 5.273], [1.575, 5.37, 2.718], [0.243, 5.004, 7.919], [9.848, 5.039, 1.344], [6.503, 10.802, 5.827], [1.324, 6.897, 0.817], [2.337, 10.45, 2.242], [6.261, 1.901, 2.465], [8.924, 7.752, 2.526], [2.052, 10.025, 7.85], [6.938, 2.177, 10.386], [1.251, 7.365, 6.93], [4.414, 5.145, 5.462], [6.142, 8.444, 1.519], [8.658, 7.537, 5.387], [3.813, 2.651, 9.903], [9.366, 10.383, 4.378]]}}, "run_times": ["melt and quench on the learned potential PET-MAD-S 1.6 (with VASP's single points, to correct its pressure), 6 runs (99 to 102 atoms): 5,809 to 8,549 s each on 4 vCPUs (AMD EPYC).", "r²SCAN+rVV10 relaxation in VASP, 6 runs (99 to 102 atoms): 184 to 722 s each on 16 vCPUs (AMD EPYC, Intel Xeon).", "r²SCAN response to a field in VASP, 4 runs (99 atoms): 986 to 1,253 s each on 16 vCPUs (AMD EPYC).", "r²SCAN+rVV10 force constants in VASP, 4 runs (99 atoms): 358 to 582 s each on 16 vCPUs (AMD EPYC, Intel Xeon).", "r²SCAN+rVV10 elastic constants in VASP, 6 runs (99 to 102 atoms): 699 to 1,250 s each on 16 vCPUs (AMD EPYC, Intel Xeon).", "HSE06 levels in VASP, 4 runs (99 atoms): 75 to 199 s each on 16 vCPUs (AMD EPYC, Intel Xeon).", "r²SCAN optical spectrum in VASP, 4 runs (99 atoms): 374 to 767 s each on 16 vCPUs (AMD EPYC, Intel Xeon)."]}